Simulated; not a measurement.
{"formula": "FePdCu", "space_group": "C2/m", "property": "relaxed structure and formation energy", "method": {"name": "r²SCAN", "program": "dft", "known_error": "On magnetic metals in our tests, it missed measured formation enthalpies by 0.08 eV per atom and volumes by 2% on average. Its competing phases and elements may have used any of our builds. Put on one zero, their energies agreed within 0.13 meV per atom in nine of ten, but about one magnetic run in fifty ended in another state."}, "notes": ["A learned potential took the relaxation's first steps, and DFT finished it. No distortion of lower symmetry was looked for, except any that an order of spins or orbitals brings, so the crystal may be unstable against one.", "The hull is built from a list of measured and predicted phases of these elements, in the same method. Most of those were relaxed by a learned potential and then loosely by DFT, which in a few left the potential's cell as it was.", "In our tests the cohesive energies of 22 transition metals missed by 0.4 eV per atom on average, and a compound carries its elements' errors in proportion.", "The states at the Fermi level are averaged over about 0.1 eV.", "The formation energy is relative to ferromagnetic bcc Fe, fcc Pd (ferromagnetic in r²SCAN, unlike the real metal; the moments lower that metal by about 10 meV per Pd atom) and fcc Cu.", "Our list of phases has no other structure of this formula, so none was compared.", "r²SCAN puts the magnetic metals Cr, Fe and Co too low in energy beside many of their compounds, so one that has been made can seem unstable, most of all where that element is among its competing phases. In our tests, the formation energies of CoSb, Co₂P, Zr₂Co, HfCo₂, FeGe, FeSi and Cr₃Si lay about 0.1 to 0.2 eV per atom above measured ones, but those of Pt's alloys with Cr or Fe (CrPt₃, FePt, FePt₃ and Fe₃Pt) lay about as far below.", "r²SCAN can give a metal moments that are too large, or that the real one lacks, and can choose the wrong order."], "values": {"formation_energy_eV_per_atom": -0.042, "energy_above_hull_meV_per_atom": 73, "cohesive_energy_eV_per_atom": 4.26, "band_gap_eV": 0.0, "states_at_fermi_level_per_eV_per_atom": 0.47, "unenhanced_sommerfeld_coefficient_mJ_per_K2_per_mol_of_atoms": 1.1, "density_g_per_cm3": 9.64, "volume_Å3_per_atom": 12.97, "magnetic_order": "ferromagnetic", "kind_of_order_is_decided_in_this_method": true, "net_moment_μB_per_formula_unit": 3.38, "dimensions_of_bonding": 3, "is_polar": false, "nearest_neighbours_Å": {"Fe–Fe": 2.54, "Pd–Cu": 2.56}, "neighbours": {"Fe": "2 Fe at 2.54 and 2.70 Å, 5 Cu (2 at 2.57, 2 at 2.62 and 1 at 2.69 Å) and 5 Pd (3 at 2.65 and 2 at 2.68 Å) [cuboctahedron]", "Pd": "4 Cu (1 at 2.56, 2 at 2.59 and 1 at 2.69 Å), 5 Fe (3 at 2.65 and 2 at 2.68 Å) and 3 Pd (1 at 2.68 and 2 at 2.72 Å) [cuboctahedron]", "Cu": "4 Pd (1 at 2.56, 2 at 2.59 and 1 at 2.69 Å), 3 Cu (1 at 2.57 and 2 at 2.71 Å) and 5 Fe (2 at 2.57, 2 at 2.62 and 1 at 2.69 Å) [cuboctahedron]"}, "lowest_mixture_of_other_formulas": [{"formula": "FePd2Cu", "space_group": "I4/mmm", "share_of_atoms": 0.533, "formation_energy_eV_per_atom": -0.166, "structure_is_by_analogy": true}, {"formula": "PdCu3", "space_group": "P4/mmm", "share_of_atoms": 0.267, "formation_energy_eV_per_atom": -0.102, "structure_is_from": "the Materials Project"}, {"formula": "Fe", "share_of_atoms": 0.2}], "energy_above_that_mixture_meV_per_atom": 73}, "structure": {"cell": {"a": 8.469, "b": 3.727, "c": 5.248, "beta": 110.02}, "sites": [["Fe", "4i", 0.0008, 0, 0.2581], ["Pd", "4i", 0.3315, 0, 0.9023], ["Cu", "4i", 0.3386, 0, 0.4184]], "relaxed_in": "r²SCAN", "before_relaxation": {"source": "a calculated one from the Alexandria database", "space_group": "C2/m", "cell": {"a": 8.515, "b": 3.775, "c": 5.27, "beta": 109.95}, "sites": [["Fe", "4i", 0.0013, 0, 0.2592], ["Pd", "4i", 0.3318, 0, 0.9034], ["Cu", "4i", 0.3394, 0, 0.418]]}}, "run_times": {"relaxation_and_ground_state": ["The learned potential PET-OMat, first guess at the structure, which DFT may not use (6 atoms): 7 s on 4 vCPUs (AMD EPYC).", "r²SCAN single point, 4 runs (6 atoms): from 11 s (120 k-points, spin-polarised) to 38 s (576 k-points, spin-polarised, light settings) on 4 vCPUs (AMD EPYC), summing to 86 s.", "r²SCAN single point, 12 runs (spin-polarised): from 12 s to 27 s (both of those: 12 atoms, 288 k-points, light settings) on 16 vCPUs (AMD EPYC), summing to 3.6 min.", "r²SCAN relaxation, 5 runs (spin-polarised): from 14 s (6 atoms, 480 k-points, 5 steps) to 31 s (12 atoms, 240 k-points, 7 steps) on 16 vCPUs (AMD EPYC), summing to 1.8 min.", "r²SCAN single point with band energies, 2 runs (6 atoms, 1,280 k-points, spin-polarised): 22 s (bands at 380 k-points) and 27 s (bands at 381 k-points) on 16 vCPUs (AMD EPYC).", "Together these used 1.8 vCPU-hours."]}}